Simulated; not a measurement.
{"formula": "MgZnSe2", "space_group": "P-4m2", "property": "a dopant's or impurity's charge states, levels and formation energy", "of": {"defect": "Sb on Mg's site"}, "series": ["Guests on Mg's site in MgZnSe2 (P-4m2)", "Sb on Mg's site in different crystals"], "results": {"r²SCAN+rVV10": {"method": {"name": "r²SCAN+rVV10 supercell at one k-point, searched from several starting structures in PBEsol, corrected for its size, and set against HSE06's band edges, with the energies of the states that are stable or nearly so from a larger supercell of 96 atoms", "program": "VASP 6.6.1 for the supercells and the alignment of the band edges, and our DFT code for the host's permittivities, gap in HSE06 and competing phases, with our own scripts for the search, the relaxations and the size correction", "known_error": "As it's run here, against 16 measured levels of s and p elements on a site (12 in Si or Ge), this method was 0.09 eV off on average, or 7% of the gap (34% at worst), where guessing mid-gap is 31% off. That passed our mark. It gave no value for 2 more. The tests of the method as it's run here weren't blind: the calculation, and our rules for which values count, were refined after results on those cases had been seen, though nothing was fitted to them. Formation energies were checked only for 8 interstitial 3d metals in Si, and were 0.43 eV (16%) from measured ones on average, and mostly too low.", "formation_energies": "They are VASP's, all shifted by under 0.01 eV, which is our DFT code's difference from it on single points at a charge of +1, each with its own elements. That is because VASP's PAW files here are lighter."}, "values": {"host_band_gap_in_HSE06_eV": 2.94, "stable_charges": [3, 2, 1, 0, -1], "transition_levels": [{"charges": "+3/+2", "above_valence_band_eV": 0.04, "below_conduction_band_eV": 2.9}, {"charges": "+2/+1", "above_valence_band_eV": 0.59, "below_conduction_band_eV": 2.36}, {"charges": "+1/0", "above_valence_band_eV": 2.08, "below_conduction_band_eV": 0.86}, {"charges": "0/-1", "above_valence_band_eV": 2.75, "below_conduction_band_eV": 0.19}], "formation_energy_with_fermi_level_at_valence_band_top_eV": {"+3": -0.78, "+2": -0.74, "+1": -0.15, "0": 1.93, "-1": 4.68}, "formation_energy_with_fermi_level_in_mid_gap_eV": 1.32, "growth_for_these_energies": {"favours_the_defect": "most", "chemical_potentials_from_elements_at_0_K_eV": {"Sb": 0.0, "Mg": -2.46}, "in_equilibrium_with": ["the phases into which the crystal would decompose, in its place", "elemental Sb", "solid Sb₂Se₃ from the Materials Project", "solid MgSe from the Materials Project"]}, "unpaired_electrons": {"+3": 0, "+2": 1, "+1": 0, "0": 1, "-1": 0}, "capture_of_a_carrier": {"charge_before": 0, "captures": "hole", "zero_phonon_line_eV": 2.08, "relaxation_energy_eV": 0.76, "mean_phonon_energy_meV": 15, "huang_rhys_factor": 52.1, "classical_barrier_to_nonradiative_capture_eV": 0.57, "emission_peak_if_radiative_eV": 1.32, "emission_width_at_300_K_eV": 0.47}}, "bader_charges": {"method": "Bader's partition of r²SCAN+rVV10's density in our DFT code, on VASP's structures and spins, in units of e. They are usually much smaller than formal charges.", "by_the_cell's_charge": {"+3": {"guest": 1.22, "atom_that_it_replaces": 1.65, "nearest_neighbours": [{"element": "Se", "count": 4, "mean_charge": -0.74, "in_the_perfect_crystal": -1.25}]}, "+2": {"guest": 1.08, "atom_that_it_replaces": 1.65, "nearest_neighbours": [{"element": "Se", "count": 4, "mean_charge": -0.84, "in_the_perfect_crystal": -1.25}]}, "+1": {"guest": 1.0, "atom_that_it_replaces": 1.65, "nearest_neighbours": [{"element": "Se", "count": 4, "mean_charge": -0.95, "in_the_perfect_crystal": -1.25}]}, "0": {"guest": 0.65, "atom_that_it_replaces": 1.65, "nearest_neighbours": [{"element": "Se", "count": 4, "mean_charge": -1.01, "in_the_perfect_crystal": -1.25}]}, "−1": {"guest": 0.2, "atom_that_it_replaces": 1.65, "nearest_neighbours": [{"element": "Mg", "count": 1, "mean_charge": 1.64, "in_the_perfect_crystal": 1.64}, {"element": "Se", "count": 3, "mean_charge": -1.03, "in_the_perfect_crystal": -1.25}]}}}, "second_code": {"method": "Our DFT code repeated the stable states in r²SCAN+rVV10 as single points on VASP's structures and spins, with its own PAW files and its own energies of the elements. It then searched each for a lower electronic state, with the spin free and the atoms held. The structures, the band edges, any change in a larger supercell and any hydrogen-like estimate are taken from the first calculation, so those aren't checked.", "levels_above_valence_band": {"(+3/+2)": {"VASP_eV": 0.04, "dft_eV": 0.07, "difference_as_percent_of_the_gap": 1.0}, "(+2/+1)": {"VASP_eV": 0.59, "dft_eV": 0.61, "difference_as_percent_of_the_gap": 0.7}, "(+1/0)": {"VASP_eV": 2.08, "dft_eV": 2.08, "difference_as_percent_of_the_gap": -0.2}, "(0/−1)": {"VASP_eV": 2.75, "dft_eV": 2.75, "difference_as_percent_of_the_gap": -0.1}}, "formation_energy_from_the_elements_in_mid_gap": {"VASP_eV": 3.79, "dft_eV": 3.79, "difference_as_percent": 0.0}, "search_by_charge": {"+3": "It found no state more than 0.05 eV lower.", "+2": "It found no state more than 0.05 eV lower.", "+1": "It found no state more than 0.05 eV lower.", "0": "It found no state more than 0.05 eV lower.", "−1": "It found no state more than 0.05 eV lower."}}, "g0w0": {"method": "Our DFT code ran G₀W₀ from r²SCAN, without spin–orbit coupling, on the host's own cell, with a k-mesh of 4×4×3, and on the defect's closed shells, with the supercell's 48 sites and one k-point. A closed shell's quasiparticle gives the level with the atoms held, and our own code corrects that for the cell's size, taking its charge as a point. VASP's energy of the relaxation that follows is added where an electron leaves, and subtracted where one arrives. A level that takes several electrons at once is the mean of its steps. These levels weren't converged in the cell's size or checked against measurements, and a d or f level can depend strongly on the functional from which G₀W₀ starts.", "host's_gap_eV": 3.52, "levels": {"(+3/+2)": {"r²SCAN+rVV10's_level_as_percent_of_HSE06's_gap": 1, "G₀W₀'s_level_above_its_valence_band_eV": 0.34, "as_percent_of_its_gap": 10, "steps": [{"from_charge": 3, "to_charge": 2, "G₀W₀'s_level_with_the_atoms_held_eV": 0.79, "r²SCAN+rVV10's_relaxation_energy_eV": 0.48, "change_in_a_larger_supercell_eV": 0.03}]}, "(+2/+1)": {"r²SCAN+rVV10's_level_as_percent_of_HSE06's_gap": 20, "G₀W₀'s_level_above_its_valence_band_eV": 0.88, "as_percent_of_its_gap": 25, "steps": [{"from_charge": 1, "to_charge": 2, "G₀W₀'s_level_with_the_atoms_held_eV": 0.47, "r²SCAN+rVV10's_relaxation_energy_eV": 0.35, "change_in_a_larger_supercell_eV": 0.06}]}, "(+1/0)": {"r²SCAN+rVV10's_level_as_percent_of_HSE06's_gap": 71, "G₀W₀'s_level_above_its_valence_band_eV": 2.42, "as_percent_of_its_gap": 69, "steps": [{"from_charge": 1, "to_charge": 0, "G₀W₀'s_level_with_the_atoms_held_eV": 3.31, "r²SCAN+rVV10's_relaxation_energy_eV": 0.9, "change_in_a_larger_supercell_eV": 0.02}]}, "(0/−1)": {"r²SCAN+rVV10's_level_as_percent_of_HSE06's_gap": 93, "G₀W₀'s_level_above_its_valence_band_eV": 3.08, "as_percent_of_its_gap": 87, "steps": [{"from_charge": -1, "to_charge": 0, "G₀W₀'s_level_with_the_atoms_held_eV": 2.58, "r²SCAN+rVV10's_relaxation_energy_eV": 0.47, "change_in_a_larger_supercell_eV": 0.03}]}}}}, "HSE06": {"method": {"name": "HSE06 supercell at one k-point, with the atoms relaxed from where r²SCAN+rVV10 left them after a search in PBEsol, and corrected for its size, with r²SCAN+rVV10's changes of energy in a larger supercell of 96 atoms", "program": "Our DFT code, after the semilocal runs in VASP 6.6.1, with our own scripts for the search, the relaxations and the size correction", "known_error": "As it's run here, against 18 measured levels of s and p elements on a site (13 in Si or Ge), this method was 0.08 eV off on average, or 9% of the gap (36% at worst), and mostly too high, where guessing mid-gap is 32% off. That passed our mark. The tests of the method as it's run here weren't blind: the calculation, and our rules for which values count, were refined after results on those cases had been seen, though nothing was fitted to them."}, "values": {"host_band_gap_eV": 2.94, "stable_charges": [3, 2, 1, 0, -1], "transition_levels": [{"charges": "+3/+2", "above_valence_band_eV": 0.15, "below_conduction_band_eV": 2.79}, {"charges": "+2/+1", "above_valence_band_eV": 0.67, "below_conduction_band_eV": 2.28}, {"charges": "+1/0", "above_valence_band_eV": 2.11, "below_conduction_band_eV": 0.83}, {"charges": "0/-1", "above_valence_band_eV": 2.71, "below_conduction_band_eV": 0.24}], "capture_of_a_carrier": {"charge_before": 0, "captures": "hole", "zero_phonon_line_eV": 2.11, "relaxation_energy_eV": 0.76, "mean_phonon_energy_meV": 16, "huang_rhys_factor": 49.0, "classical_barrier_to_nonradiative_capture_eV": 0.59, "emission_peak_if_radiative_eV": 1.34, "emission_width_at_300_K_eV": 0.48}}}, "DD-RSH-CAM": {"method": {"name": "DD-RSH-CAM supercell at one k-point, with the atoms relaxed from where r²SCAN+rVV10 left them after a search in PBEsol, and corrected for its size, with r²SCAN+rVV10's changes of energy in a larger supercell of 96 atoms", "program": "Our DFT code, after the semilocal runs in VASP 6.6.1, with our own scripts for the search, the relaxations and the size correction", "known_error": "As it's run here, against 16 measured levels of s and p elements on a site (13 in Si or Ge), this method was 0.10 eV off on average, or 10% of the gap (42% at worst), and mostly too high, where guessing mid-gap is 31% off. That passed our mark. It gave no value for 2 more. The tests of the method as it's run here weren't blind: the calculation, and our rules for which values count, were refined after results on those cases had been seen, though nothing was fitted to them."}, "values": {"host_band_gap_eV": 3.75, "stable_charges": [3, 2, 1, 0, -1], "transition_levels": [{"charges": "+3/+2", "above_valence_band_eV": 0.61, "below_conduction_band_eV": 3.15}, {"charges": "+2/+1", "above_valence_band_eV": 1.11, "below_conduction_band_eV": 2.64}, {"charges": "+1/0", "above_valence_band_eV": 2.5, "below_conduction_band_eV": 1.25}, {"charges": "0/-1", "above_valence_band_eV": 3.15, "below_conduction_band_eV": 0.61}], "capture_of_a_carrier": {"charge_before": 0, "captures": "hole", "zero_phonon_line_eV": 2.5, "relaxation_energy_eV": 0.77, "mean_phonon_energy_meV": 16, "huang_rhys_factor": 47.3, "classical_barrier_to_nonradiative_capture_eV": 0.97, "emission_peak_if_radiative_eV": 1.73, "emission_width_at_300_K_eV": 0.48}}}}, "agreement": "The functionals r²SCAN+rVV10, HSE06 and DD-RSH-CAM agree that this defect can turn positive (a donor level) or negative (an acceptor level), and that it is stable at a charge of +3, +2, +1, 0 and −1. A level counts here however deep it is, and needn't dope the crystal. Of the levels that can be compared, (+3/+2) differs most: r²SCAN+rVV10, HSE06 and DD-RSH-CAM put it 1%, 5% and 16% of the way up their gaps, and differ by 15% of the gap. These results aren't independent: the hybrids start from r²SCAN+rVV10's structures and spins, or from each other's, and try no other charge, and r²SCAN+rVV10 takes HSE06's band edges.", "formation_energy_from_the_elements_in_mid_gap": {"about": "The guest comes from its element at 0 K, and any atom that it replaces returns to its own, so no compound limits their chemical potentials. The Fermi level is in the middle of HSE06's gap, and each method has its own lowest charge there. The elements have r²SCAN's structures and magnetic orders in each method, but for weak moments and moves worth under 0.05 eV, and any change that r²SCAN found in a larger supercell is added in each. Unless it's noted otherwise, the r²SCAN and rev-vdW-DF2 values are VASP's, shifted by our DFT code's difference from it on single points in r²SCAN. The HSE06 value comes from the same code and supercells as its levels, with no dispersion forces. The rev-vdW-DF2 value comes from single points in VASP on r²SCAN's structures and spins, at each charge within 0.5 eV of the lowest in r²SCAN. HSE06's and rev-vdW-DF2's formation energies haven't been checked against measurements.", "r²SCAN+rVV10": {"program": "VASP, shifted towards our DFT code", "charge": 1, "energy_eV": 3.79}, "HSE06": {"program": "our DFT code", "charge": 1, "energy_eV": 3.82, "by_charge_with_fermi_level_at_valence_band_top_eV": {"+3": 1.52, "+2": 1.68, "+1": 2.35, "0": 4.45, "−1": 7.16}}, "rev-vdW-DF2": {"program": "VASP, shifted towards our DFT code", "charge": 1, "energy_eV": 3.4}, "agreement": {"on_the_sign": "they agree", "spread_eV": 0.42, "spread_as_percent_of_the_mean_size": 11}}, "explaining_quantities": {"about": "These are for the first supercell, and the charges that came out stable, except those whose energy is only an estimate. Each functional relaxes from the last one's structure, and stops once it's predicted to gain under 8 meV more (16 in r²SCAN, after its first step), so distances may be a few hundredths of an Å off its own minimum, or still the last one's. One k-point can split bonds that should be equal, by as much as 6% for a soft centre in a narrow gap, and so a splitting of that size doesn't show a real distortion. A guest's move off its site may be false too. Orbitals are Kohn–Sham ones at the supercell's one k-point, which misses the band edges, and count from that functional's own valence-band top with no correction for the cell's charge, so they aren't transition levels. The nearest atoms needn't all be bonded.", "host_band_edges_on_r²SCAN+rVV10's_structure_with_the_mean_potentials_aligned": {"r²SCAN+rVV10": {"valence_band_top_eV": 0.0, "conduction_band_bottom_eV": 2.42}, "HSE06": {"valence_band_top_eV": -0.35, "conduction_band_bottom_eV": 2.6}}, "host_static_permittivity_in_r²SCAN_principal_values": [7.8, 8.1, 8.1], "r²SCAN+rVV10": {"moments_and_shares": "within VASP's atomic spheres", "nearest_atoms_of_the_replaced_atom_Å": {"Se": [2.55, 2.55, 2.55, 2.55]}, "by_charge": {"+3": {"nearest_atoms_Å": {"Se": [2.53, 2.54, 2.54, 2.54]}, "guest_off_its_site_Å": 0.01, "largest_move_of_a_host_atom_Å": 0.19, "the_cell's_moment_μB": 0, "highest_filled_orbital": {"eV": -0.35, "percent_on_the_guest": 0}, "lowest_empty_orbital": {"eV": 0.81, "percent_on_the_guest": 22}}, "+2": {"no_atom_moved_in_this_functional": true, "nearest_atoms_Å": {"Se": [2.65, 2.65, 2.66, 2.66]}, "guest_off_its_site_Å": 0.01, "largest_move_of_a_host_atom_Å": 0.13, "the_cell's_moment_μB": 1, "moment_on_the_guest_μB": 0.1, "highest_filled_orbital": {"eV": 0.39, "percent_on_the_guest": 19}, "lowest_empty_orbital": {"eV": 0.87, "percent_on_the_guest": 20}}, "+1": {"nearest_atoms_Å": {"Se": [2.76, 2.77, 2.77, 2.78]}, "guest_off_its_site_Å": 0.03, "largest_move_of_a_host_atom_Å": 0.26, "the_cell's_moment_μB": 0, "highest_filled_orbital": {"eV": 0.64, "percent_on_the_guest": 17}, "lowest_empty_orbital": {"eV": 2.59, "percent_on_the_guest": 41}}, "0": {"nearest_atoms_Å": {"Se": [2.73, 2.74, 2.79, 3.21], "Mg": [3.34]}, "guest_off_its_site_Å": 0.8, "largest_move_of_a_host_atom_Å": 0.41, "the_cell's_moment_μB": 1, "moment_on_the_guest_μB": 0.3, "highest_filled_orbital": {"eV": 1.45, "percent_on_the_guest": 44}, "lowest_empty_orbital": {"eV": 2.39, "percent_on_the_guest": 50}}, "-1": {"nearest_atoms_Å": {"Se": [2.74, 2.78, 2.85], "Mg": [2.99]}, "guest_off_its_site_Å": 0.89, "largest_move_of_a_host_atom_Å": 0.5, "the_cell's_moment_μB": 0, "highest_filled_orbital": {"eV": 2.0, "percent_on_the_guest": 48}, "lowest_empty_orbital": {"eV": 3.29, "percent_on_the_guest": 34}}}}, "HSE06": {"moments_and_shares": "Hirshfeld's and Voronoi's, in our DFT code", "nearest_atoms_of_the_replaced_atom_Å": {"Se": [2.54, 2.54, 2.54, 2.54]}, "by_charge": {"+3": {"nearest_atoms_Å": {"Se": [2.51, 2.51, 2.51, 2.51]}, "guest_off_its_site_Å": 0.02, "largest_move_of_a_host_atom_Å": 0.2, "the_cell's_moment_μB": 0, "highest_filled_orbital": {"eV": -0.39, "percent_on_the_guest": 0}, "lowest_empty_orbital": {"eV": 1.58, "percent_on_the_guest": 18}}, "+2": {"nearest_atoms_Å": {"Se": [2.63, 2.63, 2.63, 2.63]}, "guest_off_its_site_Å": 0.01, "largest_move_of_a_host_atom_Å": 0.13, "the_cell's_moment_μB": 1, "moment_on_the_guest_μB": 0.1, "highest_filled_orbital": {"eV": 0.68, "percent_on_the_guest": 16}, "lowest_empty_orbital": {"eV": 1.54, "percent_on_the_guest": 16}}, "+1": {"nearest_atoms_Å": {"Se": [2.74, 2.74, 2.74, 2.75]}, "guest_off_its_site_Å": 0.02, "largest_move_of_a_host_atom_Å": 0.23, "the_cell's_moment_μB": 0, "highest_filled_orbital": {"eV": 0.85, "percent_on_the_guest": 14}, "lowest_empty_orbital": {"eV": 3.21, "percent_on_the_guest": 41}}, "0": {"nearest_atoms_Å": {"Se": [2.71, 2.72, 2.78, 3.17], "Mg": [3.37]}, "guest_off_its_site_Å": 0.77, "largest_move_of_a_host_atom_Å": 0.39, "the_cell's_moment_μB": 1, "moment_on_the_guest_μB": 0.54, "highest_filled_orbital": {"eV": 1.58, "percent_on_the_guest": 43}, "lowest_empty_orbital": {"eV": 2.91, "percent_on_the_guest": 47}}, "-1": {"nearest_atoms_Å": {"Se": [2.71, 2.75, 2.83], "Mg": [2.99]}, "guest_off_its_site_Å": 0.87, "largest_move_of_a_host_atom_Å": 0.49, "the_cell's_moment_μB": 0, "highest_filled_orbital": {"eV": 2.08, "percent_on_the_guest": 46}, "lowest_empty_orbital": {"eV": 3.92, "percent_on_the_guest": 31}}}}, "DD-RSH-CAM": {"moments_and_shares": "Hirshfeld's and Voronoi's, in our DFT code", "nearest_atoms_of_the_replaced_atom_Å": {"Se": [2.54, 2.54, 2.54, 2.54]}, "by_charge": {"+3": {"nearest_atoms_Å": {"Se": [2.51, 2.51, 2.51, 2.52]}, "guest_off_its_site_Å": 0.01, "largest_move_of_a_host_atom_Å": 0.21, "the_cell's_moment_μB": 0, "highest_filled_orbital": {"eV": -0.4, "percent_on_the_guest": 0}, "lowest_empty_orbital": {"eV": 2.28, "percent_on_the_guest": 19}}, "+2": {"nearest_atoms_Å": {"Se": [2.61, 2.62, 2.62, 2.62]}, "guest_off_its_site_Å": 0.01, "largest_move_of_a_host_atom_Å": 0.13, "the_cell's_moment_μB": 1, "moment_on_the_guest_μB": 0.11, "highest_filled_orbital": {"eV": 0.85, "percent_on_the_guest": 16}, "lowest_empty_orbital": {"eV": 2.3, "percent_on_the_guest": 17}}, "+1": {"nearest_atoms_Å": {"Se": [2.73, 2.73, 2.73, 2.74]}, "guest_off_its_site_Å": 0.03, "largest_move_of_a_host_atom_Å": 0.23, "the_cell's_moment_μB": 0, "highest_filled_orbital": {"eV": 1.01, "percent_on_the_guest": 14}, "lowest_empty_orbital": {"eV": 3.92, "percent_on_the_guest": 41}}, "0": {"nearest_atoms_Å": {"Se": [2.7, 2.71, 2.77, 3.17], "Mg": [3.36]}, "guest_off_its_site_Å": 0.79, "largest_move_of_a_host_atom_Å": 0.4, "the_cell's_moment_μB": 1, "moment_on_the_guest_μB": 0.55, "highest_filled_orbital": {"eV": 1.71, "percent_on_the_guest": 43}, "lowest_empty_orbital": {"eV": 3.6, "percent_on_the_guest": 46}}, "-1": {"nearest_atoms_Å": {"Se": [2.7, 2.75, 2.82], "Mg": [3.0]}, "guest_off_its_site_Å": 0.87, "largest_move_of_a_host_atom_Å": 0.49, "the_cell's_moment_μB": 0, "highest_filled_orbital": {"eV": 2.25, "percent_on_the_guest": 46}, "lowest_empty_orbital": {"eV": 4.66, "percent_on_the_guest": 34}}}}}, "structure": {"host": {"relaxed_in": "r²SCAN+rVV10", "relaxed_by": "our DFT code", "cell": {"a": 4.081, "c": 5.816}, "sites": [["Mg", "1a", 0, 0, 0], ["Zn", "1c", 0.5, 0.5, 0.5], ["Se", "2g", 0, 0.5, 0.2628]], "starting_structure": "an ordered model of a disordered alloy, made by putting other elements into a structure from the Materials Project or the Crystallography Open Database and relaxing it with the learned potential PET-OMat"}, "defect_in_r²SCAN+rVV10": {"supercell_vectors_Å": [[-4.081, -8.161, -5.816], [4.081, -8.161, 5.816], [-8.161, 4.081, 5.816]], "the_16_nearest_atoms_from_the_guest_by_charge_Å": {"+3": [["Se", 0.0, -2.02, 1.53], ["Se", 2.04, 0.01, -1.51], ["Se", -0.01, 2.03, 1.53], ["Se", -2.04, 0.01, -1.52], ["Mg", -4.16, 0.03, 0.1], ["Mg", -0.01, -4.17, -0.07], ["Zn", 1.99, -2.18, -2.95], ["Mg", 4.18, -0.01, 0.09], ["Mg", -0.01, 4.19, -0.06], ["Zn", 2.21, 1.98, 2.97], ["Zn", 2.21, -1.97, 2.98], ["Zn", 2.02, 2.23, -2.96], ["Zn", -2.21, -2.01, 2.98], ["Zn", -2.01, 2.21, -2.98], ["Zn", -2.19, 2.0, 3.0], ["Zn", -2.01, -2.19, -2.99]], "+2": [["Se", 0.0, -2.12, 1.6], ["Se", 2.12, 0.0, -1.59], ["Se", -0.01, 2.12, 1.61], ["Se", -2.13, 0.0, -1.59], ["Mg", 4.14, -0.01, 0.07], ["Mg", -0.01, 4.15, -0.03], ["Mg", -4.15, 0.0, 0.06], ["Mg", 0.0, -4.15, -0.05], ["Zn", 2.01, -2.15, -2.94], ["Zn", 2.15, 2.01, 2.97], ["Zn", 2.03, 2.16, -2.95], ["Zn", -2.03, 2.15, -2.96], ["Zn", 2.15, -2.01, 2.97], ["Zn", -2.03, -2.14, -2.97], ["Zn", -2.16, -2.04, 2.96], ["Zn", -2.15, 2.02, 2.98]], "+1": [["Se", -2.2, -0.03, -1.68], ["Se", -0.02, -2.22, 1.65], ["Se", 2.2, -0.03, -1.68], ["Se", -0.01, 2.22, 1.67], ["Mg", 4.11, -0.02, 0.04], ["Mg", 0.0, 4.13, -0.04], ["Mg", 0.01, -4.15, -0.04], ["Mg", -4.15, -0.04, 0.0], ["Zn", 2.1, 2.04, 2.96], ["Zn", 2.1, -2.07, 2.96], ["Zn", 2.05, 2.08, -3.0], ["Zn", -2.13, 2.04, 2.97], ["Zn", -2.06, 2.09, -2.99], ["Zn", -2.13, -2.08, 2.96], ["Zn", 2.05, -2.15, -2.99], ["Zn", -2.06, -2.14, -2.99]], "0": [["Se", -0.72, -2.28, 1.31], ["Se", -0.73, 2.28, 1.33], ["Se", 1.58, -0.05, -2.31], ["Se", -2.57, -0.04, -1.93], ["Mg", 3.31, -0.01, -0.41], ["Zn", 1.4, 2.09, 2.57], ["Zn", 1.41, -2.11, 2.56], ["Se", 3.37, 2.04, 1.1], ["Se", 1.38, -0.01, 3.85], ["Se", 3.39, -2.07, 1.1], ["Mg", -0.64, 4.11, -0.44], ["Mg", -0.66, -4.15, -0.42], ["Zn", 1.37, 2.07, -3.5], ["Zn", 1.35, -2.17, -3.5], ["Zn", -2.85, 2.07, 2.56], ["Zn", -2.84, -2.09, 2.56]], "-1": [["Se", -0.7, -2.31, 1.31], ["Se", -0.79, 2.22, 1.47], ["Se", 1.52, -0.2, -2.39], ["Mg", 2.97, -0.11, -0.27], ["Se", -2.8, -0.19, -2.09], ["Zn", 1.37, 1.98, 2.58], ["Zn", 1.38, -2.23, 2.59], ["Mg", -0.75, 3.89, -0.43], ["Se", 3.36, 1.97, 1.16], ["Se", 1.33, -0.12, 3.87], ["Se", 3.36, -2.21, 1.14], ["Zn", 1.25, 1.92, -3.51], ["Mg", -0.75, -4.14, -0.44], ["Zn", -2.84, -2.18, 2.51], ["Zn", 1.23, -2.28, -3.56], ["Zn", -2.96, 2.01, 2.59]]}}}, "notes": {"on all the methods": ["Charges from +3 to −1 were calculated, in a supercell of 48 atoms whose images lie 10.8 Å apart. There, at one mean-value k-point, away from Γ, VASP relaxed 65 defect structures with PBEsol, and then, with r²SCAN+rVV10, the best at each charge that the defect held. A relaxation stops, often at its first step in the second functional, once it is predicted to gain under 4 meV more in the first or 8 meV in the second (16 after its first step), and that gain is counted. One that runs out of steps may have up to 50 meV left. The size correction (after Kumagai and Oba) uses a static permittivity of 7.8 to 8.1 by axis. Of the structures in PBEsol, 44 began from random distortions, at charges of +3, +2, +1, 0 and −1. Where PBEsol left other forms near the best there, the lowest few were relaxed in r²SCAN+rVV10 too. Last, seven in PBEsol began from the best structure of a nearby charge. That stage found no clearly lower state that is counted. Since the first supercell's size can decide between close structures, three more of them, at charges of +3 and −1, were relaxed in r²SCAN+rVV10 in a larger one too. No clearly lower state came of that.", "Only the nearest neighbours are listed, so longer bonds may be left out.", "Every value leaves out spin–orbit coupling, which in r²SCAN+rVV10 narrows the host's gap by 0.12 eV (5%).", "The host was relaxed with its symmetry kept. On a coarser k-mesh that both codes took, VASP's gap with the supercell's PAW files differs from our DFT code's in HSE06 by −0.015 eV (−0.5%), and in DD-RSH-CAM by −0.023 eV (−0.6%).", "DD-RSH-CAM's share of exact exchange comes from the electronic permittivity in r²SCAN, and wasn't made self-consistent. Fitted to the screening in the random-phase approximation on r²SCAN's bands, its inverse range is 1.19 Å⁻¹.", "The search can still miss a lower structure. In 91 settled defects of a random sample, twelve further random starting structures at each charge that they held lowered the least energy at some Fermi level by over 0.1 eV in 11, in r²SCAN's first supercell. The median of those falls was 0.4 eV (17% of the gap), and the largest 1.9 eV. Counting unstable charges too, 27 of 424 states fell by over 0.1 eV. This record's values include no such further random structures.", "To scale any error here, 0.1 eV is 3.4% of this crystal's gap in HSE06. The tests and other runs of ours that the methods' notes cite mostly used earlier builds of the programs."], "on r²SCAN+rVV10": ["Aligned by the mean electrostatic potential, HSE06's valence-band top lies 0.35 eV below r²SCAN+rVV10's, and its conduction-band bottom 0.18 eV above r²SCAN+rVV10's, whose gap is 2.42 eV with the supercell's settings. Unless it is said below, a deep level stays put while those edges move, so its depth changes by that edge's shift.", "With r²SCAN+rVV10, VASP also relaxed the states that are stable or nearly so in a larger supercell, of 96 atoms whose images lie 14.2 Å apart, and corrected them likewise. That changed their energies by −0.09 eV at +3, −0.07 eV at +2, 0.00 eV at +1, +0.02 eV at 0 and +0.05 eV at −1. The results include those changes, while the structures and the relaxation that follows a capture are the first cell's. Any other charge takes the change of the nearest one that was repeated. Counting from the valence-band top, the first cell alone gave (+3/+2) at 0.01 eV; (+2/+1) at 0.53 eV; (+1/0) at 2.06 eV; (0/−1) at 2.72 eV.", "At a charge of +3, it has 4 Se at 2.54 Å, where Mg had 4 Se at 2.55 Å. At a charge of +2, with one unpaired electron and 89% of the atoms' spin on four Se and one Sb, it has 4 Se at 2.66 Å, where Mg had 4 Se at 2.55 Å. At a charge of +1, it has 4 Se at 2.77 Å, where Mg had 4 Se at 2.55 Å. At a charge of 0, with one unpaired electron and 59% of the atoms' spin on one Sb, it has 4 Se at 2.73 to 3.21 Å, where Mg had 4 Se at 2.55 Å, and lies 0.8 Å off the site. At a charge of −1, it has 3 Se at 2.74 to 2.85 Å and 1 Mg at 2.99 Å, where Mg had 4 Se at 2.55 Å (of which 1 Se is now 3.50 Å away), and lies 0.9 Å off the site.", "These energies put the crystal 29 meV per atom above its competing phases of other formulas, which is within the functional's error, so it is taken as level with them, which narrows the chemical potentials' range or fixes them.", "At a charge of 0 the defect can capture a hole from the valence-band top, which frees 2.08 eV. The atoms then move, by 9.8 amu^½ Å in mass-weighted distance, and give 0.76 eV to phonons, so the emission peaks at 1.32 eV. Of that relaxation, 0.11 eV is the correction for the cell's size, mostly for the ions' polarisation beyond it. The motion and its forces are only those within the cell. By the forces that set off that motion, the phonons' mean energy is 15 meV, and so the Huang–Rhys factor is 52. That makes the band 0.25 eV wide at half its height in the cold, and 0.47 eV at 300 K. The two states' parabolas cross 0.57 eV up, which is the classical barrier to capture without light. Any error in HSE06's gap passes into these energies. Stiff modes rule the phonons' mean energy, so the Huang–Rhys factor is a lower bound. In our tests of an earlier version of this method in GaN, emission peaks were 0.15 to 0.9 eV too low, or 4 to 26% of its gap.", "That near the valence-band top, and at so high a charge, (+3/+2) may not lie in the gap at all, given the error of the correction for the cell's size.", "With the Fermi level less than 0.37 eV above the valence-band top its energy is below zero, so it would form until it had pushed the Fermi level back.", "The size correction reaches 2.5 eV in the first supercell, so the energy at a charge of +3 is less sure. The level (+3/+2) lies inside r²SCAN's own valence band, and would leave the gap if it moved with that edge to HSE06's. HSE06 often makes so wide a gap too narrow, by a few tenths of an eV or, in the widest, by over 2 eV, so levels may lie further from one edge or both than is given, and one just inside the true gap may be missed. The edges' error also passes into the formation energies of charged states, and of those with a shallow or localised carrier.", "The chemical potentials rest on energies at 0 K in r²SCAN+rVV10, by our DFT code, of the elements, the host and any competing phases, each relaxed within its symmetry and searched for lower magnetic states in small cells. Those phases were picked from lists of known and predicted crystals by earlier calculations and learned potentials' estimates, so one may have been missed. Unmeasured cells that seem to be only the host with a little of the guest weren't counted."], "on HSE06": ["Our DFT code then relaxed the perfect cell and five of the defect's structures in HSE06, on the same lattice but without dispersion forces. The perfect cell's atoms moved by up to 0.01 Å, which gained 0.00 eV, and the defect's structures were given the same moves beforehand. The valence-band top and the gap of 2.94 eV are HSE06's by our DFT code for the crystal's own cell, whose atoms were relaxed likewise, but on a k-mesh and with its symmetry kept. That hardly changed the gap.", "At each structure's end our DFT code searched for a lower electronic state, with the net spin free. The atoms were held in that search, so it can miss a state that is lower only once they have moved. For the states that count it found none more than 0.03 eV lower.", "With r²SCAN+rVV10, VASP also relaxed the states that are stable or nearly so in a larger supercell, of 96 atoms whose images lie 14.2 Å apart, and corrected them likewise. That changed their energies by −0.09 eV at +3, −0.07 eV at +2, 0.00 eV at +1, +0.02 eV at 0 and +0.05 eV at −1. HSE06 wasn't run in that cell, and its energies at those charges are given the same changes. Any other charge takes the change of the nearest one that was repeated.", "As the Fermi level rises through the gap, the defect's charge goes from +3 to +2, then +1, then 0, then −1. (+3/+2) lies 0.15 eV above the valence-band top and 2.79 eV below the conduction-band bottom. (+2/+1) lies 0.67 eV above the valence-band top and 2.28 eV below the conduction-band bottom. (+1/0) lies 2.11 eV above the valence-band top and 0.83 eV below the conduction-band bottom. (0/−1) lies 2.71 eV above the valence-band top and 0.24 eV below the conduction-band bottom.", "Counting from the valence-band top, the study from r²SCAN+rVV10's energies, in the same gap, has (+3/+2) at 0.04 eV; (+2/+1) at 0.59 eV; (+1/0) at 2.08 eV; (0/−1) at 2.75 eV.", "At a charge of +3, it has 4 Se at 2.51 Å, where Mg had 4 Se at 2.55 Å. At a charge of +2, with one unpaired electron and 82% of the atoms' spin on four Se and one Sb, it has 4 Se at 2.63 Å, where Mg had 4 Se at 2.55 Å. At a charge of +1, it has 4 Se at 2.74 Å, where Mg had 4 Se at 2.55 Å. At a charge of 0, with one unpaired electron and 54% of the atoms' spin on one Sb, it has 4 Se at 2.71 to 3.17 Å, where Mg had 4 Se at 2.55 Å, and lies 0.8 Å off the site. At a charge of −1, it has 3 Se at 2.71 to 2.83 Å and 1 Mg at 2.99 Å, where Mg had 4 Se at 2.55 Å (of which 1 Se is now 3.45 Å away), and lies 0.9 Å off the site.", "The defect's own relaxation in HSE06 gained 0.01 eV at +3, 0.01 eV at +2, 0.02 eV at +1, 0.01 eV at 0 and 0.02 eV at −1.", "At a charge of 0 the defect can capture a hole from the valence-band top, which frees 2.11 eV. The atoms then move, by 9.6 amu^½ Å in mass-weighted distance, and give 0.76 eV to phonons, so the emission peaks at 1.34 eV. Of that relaxation, 0.11 eV is the correction for the cell's size, mostly for the ions' polarisation beyond it. The motion and its forces are only those within the cell. By the forces that set off that motion, the phonons' mean energy is 16 meV, and so the Huang–Rhys factor is 49. That makes the band 0.26 eV wide at half its height in the cold, and 0.48 eV at 300 K. The two states' parabolas cross 0.59 eV up, which is the classical barrier to capture without light. Any error in HSE06's gap passes into these energies. Stiff modes rule the phonons' mean energy, so the Huang–Rhys factor is a lower bound. This hybrid's light, as it's calculated here, wasn't checked against measurement.", "That near the valence-band top, and at so high a charge, (+3/+2) may not lie in the gap at all, given the error of the correction for the cell's size.", "HSE06 often makes so wide a gap too narrow, by a few tenths of an eV or, in the widest, by over 2 eV, so levels may lie further from one edge or both than is given, and one just inside the true gap may be missed."], "on DD-RSH-CAM": ["Our DFT code then relaxed the perfect cell and five of the defect's structures in DD-RSH-CAM, on the same lattice but without dispersion forces. The perfect cell's atoms moved by up to 0.02 Å, which gained 0.04 eV, and the defect's structures were given the same moves beforehand. The valence-band top and the gap of 3.75 eV are DD-RSH-CAM's by our DFT code for the crystal's own cell, whose atoms were relaxed likewise, but on a k-mesh and with its symmetry kept. That widened the gap by 0.01 eV. DD-RSH-CAM's share of exact exchange falls from 100% at short range to 19% at long range, which is the inverse of the crystal's electronic permittivity, and is half way between at 0.4 Å.", "At each structure's end our DFT code searched for a lower electronic state, with the net spin free. The atoms were held in that search, so it can miss a state that is lower only once they have moved. For the states that count it found none more than 0.03 eV lower.", "With r²SCAN+rVV10, VASP also relaxed the states that are stable or nearly so in a larger supercell, of 96 atoms whose images lie 14.2 Å apart, and corrected them likewise. That changed their energies by −0.09 eV at +3, −0.07 eV at +2, 0.00 eV at +1, +0.02 eV at 0 and +0.05 eV at −1. DD-RSH-CAM wasn't run in that cell, and its energies at those charges are given the same changes. Any other charge takes the change of the nearest one that was repeated.", "As the Fermi level rises through the gap, the defect's charge goes from +3 to +2, then +1, then 0, then −1. (+3/+2) lies 0.61 eV above the valence-band top and 3.15 eV below the conduction-band bottom. (+2/+1) lies 1.11 eV above the valence-band top and 2.64 eV below the conduction-band bottom. (+1/0) lies 2.50 eV above the valence-band top and 1.25 eV below the conduction-band bottom. (0/−1) lies 3.15 eV above the valence-band top and 0.61 eV below the conduction-band bottom.", "Counting from the valence-band top, the study from r²SCAN+rVV10's energies, in HSE06's gap of 2.9 eV, has (+3/+2) at 0.04 eV; (+2/+1) at 0.59 eV; (+1/0) at 2.08 eV; (0/−1) at 2.75 eV. That puts (+3/+2) 2.90 eV, (+2/+1) 2.35 eV, (+1/0) 0.86 eV and (0/−1) 0.19 eV below HSE06's conduction-band bottom.", "At a charge of +3, it has 4 Se at 2.51 Å, where Mg had 4 Se at 2.54 Å. At a charge of +2, with one unpaired electron and 83% of the atoms' spin on four Se and one Sb, it has 4 Se at 2.62 Å, where Mg had 4 Se at 2.54 Å. At a charge of +1, it has 4 Se at 2.73 Å, where Mg had 4 Se at 2.54 Å. At a charge of 0, with one unpaired electron and 55% of the atoms' spin on one Sb, it has 4 Se at 2.70 to 3.17 Å, where Mg had 4 Se at 2.54 Å, and lies 0.8 Å off the site. At a charge of −1, it has 3 Se at 2.70 to 2.82 Å and 1 Mg at 3.00 Å, where Mg had 4 Se at 2.54 Å (of which 1 Se is now 3.46 Å away), and lies 0.9 Å off the site.", "The defect's own relaxation in DD-RSH-CAM gained 0.02 eV at +3, 0.01 eV at +2, 0.02 eV at +1, 0.01 eV at 0 and 0.01 eV at −1.", "At a charge of 0 the defect can capture a hole from the valence-band top, which frees 2.50 eV. The atoms then move, by 9.8 amu^½ Å in mass-weighted distance, and give 0.77 eV to phonons, so the emission peaks at 1.73 eV. Of that relaxation, 0.11 eV is the correction for the cell's size, mostly for the ions' polarisation beyond it. The motion and its forces are only those within the cell. By the forces that set off that motion, the phonons' mean energy is 16 meV, and so the Huang–Rhys factor is 47. That makes the band 0.26 eV wide at half its height in the cold, and 0.48 eV at 300 K. The two states' parabolas cross 0.97 eV up, which is the classical barrier to capture without light. Any error in DD-RSH-CAM's gap passes into these energies. Stiff modes rule the phonons' mean energy, so the Huang–Rhys factor is a lower bound. This hybrid's light, as it's calculated here, wasn't checked against measurement."]}, "run_times": ["HSE06 single point, with a search for lower states, in our DFT code, 2 runs (48 atoms): 86 to 129 s each on 8 vCPUs (AMD EPYC).", "HSE06 relaxation, with a search for lower states, in our DFT code, 6 runs (48 atoms): 86 to 658 s each on 8 vCPUs (AMD EPYC, Intel Xeon).", "HSE06 band edges of the host in our DFT code (4 atoms): 5 s on 16 vCPUs (AMD EPYC).", "HSE06 relaxation of the host's own cell in our DFT code (4 atoms): 27 s on 8 vCPUs (Intel Xeon).", "HSE06 band edges of the host in our DFT code (4 atoms): 19 s on 8 vCPUs (Intel Xeon).", "DD-RSH-CAM single point, with a search for lower states, in our DFT code, 2 runs (48 atoms): 105 to 221 s each on 8 vCPUs (AMD EPYC).", "DD-RSH-CAM relaxation, with a search for lower states, in our DFT code, 6 runs (48 atoms): 173 to 589 s each on 8 vCPUs (AMD EPYC, Intel Xeon).", "DD-RSH-CAM band edges of the host in our DFT code (4 atoms): 6 s on 16 vCPUs (AMD EPYC).", "DD-RSH-CAM relaxation of the host's own cell in our DFT code (4 atoms): 16 s on 8 vCPUs (Intel Xeon).", "DD-RSH-CAM band edges of the host in our DFT code (4 atoms): 14 s on 8 vCPUs (Intel Xeon).", "HSE06 single point of a reference in our DFT code, 2 runs (2 atoms): 17 to 18 s each on 8 vCPUs (AMD EPYC).", "r²SCAN+rVV10 single point, with a search for lower states, in our DFT code, 6 runs (48 atoms): 41 to 221 s each on 8 vCPUs (AMD EPYC, Intel Xeon).", "r²SCAN+rVV10 single point of a reference in our DFT code, 2 runs (2 atoms): 5 to 10 s each on 8 vCPUs (AMD EPYC, Intel Xeon).", "G₀W₀ of the host in our DFT code (4 atoms): 22 s on 16 vCPUs (Intel Xeon).", "G₀W₀ of a doped supercell in our DFT code, 3 runs (48 atoms): 58 to 199 s each on 16 vCPUs (AMD EPYC)."]}